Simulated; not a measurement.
{"fragment": "COOH", "formula": "CHO2", "covered_by": "F*, 12 in the cell, or 11.8 a nm²", "face": "Ru(0001)", "about": "Part of a network of reactions for the thermal atomic layer deposition of Ru on itself. The slab was cut from the crystal at rev-vdW-DF2's lattice (a = 2.711, c = 4.276 Å), and is 6.4 Å thick, with its lowest 50% of atoms held. In rev-vdW-DF2's tests of this slab with Cl, CO and an adatom, a finer k-mesh than the energies' moved an energy of adsorption by up to 0.01 eV (0.5%), a wider cell (where the site was the same) by 0.01 eV (0.6%), and more held layers by 0.07 eV (3.3%), where the percentages are of those energies' mean size.", "method": "Plane-wave PAW DFT in our DFT code. rev-vdW-DF2 made the structures and vibrations, from starts that learned potentials proposed, and r²SCAN+rVV10, optB88-vdW and RPBE are single points on those structures. optB88-vdW is close kin to rev-vdW-DF2, so their agreement shows little. RPBE has no dispersion, so it binds large fragments too weakly, to the slab and to each other. A star marks what is adsorbed. Energies are electronic, with no zero-point energy unless they say so. PET-MAD ran with D3 dispersion. The slab is Ru64, with its lowest 32 atoms held, in a cell of 1.02 nm² by 22.5 Å, with a dipole correction. Its k-mesh is 2×2 shifted for structures and 3×3 shifted for energies, which are extrapolated from a Gaussian smearing of 0.2 eV. Each energy had a search for lower electronic states. rev-vdW-DF2's also tested for a magnet, and the other methods have spin only where it found one. In a bond or a structure the slab's atoms are marked (s) and the layer's (l), and z is from the slab's highest atom under the layer alone. Atoms count as bonded within 1.22 times the sum of their covalent radii plus 0.1 Å, and hollows of different stacking aren't told apart. Wavenumbers are with the slab held still, so by the reduced mass the stretch of a bond to one of its atoms is too low, by up to about half where that atom is much the lighter. The layer is held still too, so the stretch of a heavy atom's bond to one of its light atoms can be several times too low. The layer's copies are spectators, and whatever the equation names is added to them. Every structure has that same count, which stay whole on the slab but are arranged anew, and its energy is taken against the layer alone, as its own search arranged it, which needn't be the lowest way. What is added can squeeze the spectators into the rest of a small cell, which can cost more than on a wide face at this coverage. Only a metal atom that is added, bare or in a complex, may bond to spectators, and not if one of its ligands is their like. Any other bond to one counts as another species, and so as another step. Whether such a layer would form, or last at a process's temperature, isn't tested here.", "the_layer_alone_in_rev-vdW-DF2": {"copies_by_their_bonds": {"F to 3 Ru": 8, "F to 1 Ru": 4}}, "known_errors": ["Against 9 binding energies of H, O and small molecules on Ru, Rh and Ir, derived from measurements, the mean absolute error was 0.33 eV (29% of the mean size) in rev-vdW-DF2, 0.49 (43%) in r²SCAN+rVV10, 0.33 (29%) in optB88-vdW and 0.29 (25%) in RPBE. In rev-vdW-DF2, all of them were too strong. RPBE's error is mostly that of NH₃ and two alkanes, which it binds too weakly or not at all. In rev-vdW-DF2, 7 differences between them of over 0.2 eV (0.61 on average) were 25% off, and 100% had the right sign. So rev-vdW-DF2 missed our pass mark (0.2 eV and 25%, with differences under 50% off and 85% right in sign). Trends between faces are barely tested. No measured case had a halogen, a precursor or a large ligand, or was on Mo or a compound.", "That check is of clean faces. Among spectators only two values were checked, water's binding among O on Ru and CO's barrier to burning among O on Rh (with 0.44 of a layer, against the measured 0.5), and the mean absolute error was 0.18 eV (20% of the mean size) in rev-vdW-DF2, 0.33 (37%) in r²SCAN+rVV10, 0.18 (21%) in optB88-vdW and 0.27 (30%) in RPBE. These are too few for a pass.", "A lower arrangement may exist. A fragment that is no step's reactant has seldom had such a start.", "Of 161 random states and tops on covered faces, a search twice as long from another seed found one lower by over 0.1 eV for 29 (18%), by 1.12 eV at most, and only a higher one for 25. It found one for 1 of the 2 that had none.", "In 14 random cases with no spin in the narrower cells, VASP's r²SCAN+rVV10 gave the saddles' heights over their two ends within 0.008 eV of this program's on average (1.0% of their mean size), and 0.04 eV at worst."], "search": "The learned potential PET-MAD relaxed 72 starts, and then 32 changes to the lowest. Some were set aside, as it bonded to a spectator (17 starts); a spectator rose out of contact with the slab (6 starts); it broke up (1 start). Another learned potential relaxed the lowest again. DFT relaxed 4 of the proposed structures.", "reaction": "2 H2O(g) + CH4(g) → COOH* + 3.5 H2(g)", "its_energy_eV": {"covered": {"rev-vdW-DF2": 1.7, "r²SCAN+rVV10": 1.92, "optB88-vdW": 1.67, "RPBE": 2.93, "range": "1.26 eV, 61% of their mean size (0.25 eV without RPBE)", "signs": "agree"}, "clean": {"rev-vdW-DF2": 1.01, "r²SCAN+rVV10": 1.11, "optB88-vdW": 0.96, "RPBE": 1.88}}, "rise_from_the_clean_face_eV": {"rev-vdW-DF2": 0.69, "r²SCAN+rVV10": 0.82, "optB88-vdW": 0.71, "RPBE": 1.06, "range": "0.37 eV, 45% of their mean size (0.13 eV without RPBE)", "signs": "agree"}, "in_rev-vdW-DF2": {"bonded": "O to 1 Ru; C to 1 Ru", "bonded_on_the_clean_face": "O to 1 Ru; C to 1 Ru", "bonds_to_the_slab_Å": {"O1–Ru(s)": [2.12], "C2–Ru(s)": [2.07]}, "own_bonds_Å": {"O1–C2": 1.27, "C2–O3": 1.28, "O3–H4": 1.01}, "bader_charge_e": -0.06, "bader_charges_e": {"O1": -1.0, "C2": 1.36, "O3": -1.07, "H4": 0.66}, "work_function_eV": {"the_layer_alone": 7.5, "with_it": 7.65}, "wavenumbers_cm-1": "117 184 194 286 367 496 708 798 1206 1356 1492 2951", "to_the_nearest_spectators_Å": ["H4–F(l) 1.62", "H4–F(l) 2.47", "O1–F(l) 2.75"], "structure_Å": "O1 0.00 0.00 1.97; C2 0.59 1.12 1.88; O3 0.96 1.76 2.93; H4 1.40 2.64 2.67; Ru(s) -0.48 -0.51 -0.03; Ru(s) 0.83 1.73 -0.09; F(l) 2.07 3.91 1.92; F(l) -0.49 4.00 1.85; F(l) 0.81 -2.62 1.83"}, "run_times": ["a search for a fragment's layers with the learned potential PET-MAD (88 atoms): 1,569 s on 16 vCPUs (AMD EPYC).", "anneals by molecular dynamics, and relaxations with a learned potential, and not DFT (76 atoms): 120 s on one shared H100.", "relaxations with a learned potential, and not DFT, 2 runs (76 to 80 atoms): 1 to 2 s each on one shared H100.", "rev-vdW-DF2 relaxation of a slab in our DFT code, 8 runs (76 to 80 atoms): 44 to 270 s each on 16 vCPUs (AMD EPYC, Intel Xeon).", "rev-vdW-DF2 single point on a slab in our DFT code, with a search for lower electronic states, 3 runs (76 to 80 atoms): 32 to 1,036 s each on 16 vCPUs (AMD EPYC, Intel Xeon).", "a search for a fragment's poses with the learned potential PET-MAD (68 atoms): 152 s on 16 vCPUs (AMD EPYC).", "a search for a fragment's poses among spectators with the learned potential PET-MAD (80 atoms): 316 s on 16 vCPUs (Intel Xeon).", "r²SCAN+rVV10 single point on a slab in our DFT code, with a search for lower electronic states, 2 runs (76 to 80 atoms): 122 to 319 s each on 16 vCPUs (AMD EPYC, Intel Xeon).", "optB88-vdW single point on a slab in our DFT code, with a search for lower electronic states, 2 runs (76 to 80 atoms): 39 to 79 s each on 16 vCPUs (AMD EPYC, Intel Xeon).", "RPBE single point on a slab in our DFT code, with a search for lower electronic states, 2 runs (76 to 80 atoms): 35 to 115 s each on 16 vCPUs (AMD EPYC, Intel Xeon).", "rev-vdW-DF2 force constants of an adsorbate by finite differences in our DFT code (80 atoms): 502 s on 16 vCPUs (Intel Xeon)."]}